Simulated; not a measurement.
{"series": "The resistance of grain boundaries in V (bcc): symmetric tilt about [-111]", "what_changes": "the tilt angle, which is 0° on (110). A member keeps its usual name, which may be another description of the same boundary.", "about": "These values are gathered from the members' own records, and the series may have further members that aren't given here. A pair of members is compared in the methods that have both. The methods disagree on it if two put it in opposite orders, each by more than any stated margin, and it's otherwise too close to tell if one is within that margin. Signs are counted likewise. A percentage is null where the mean size is within the margin. Agreement between methods doesn't show that they're right.", "quantities": [{"quantity": "the specific resistance at 300 K, in fΩ m²", "methods_and_checks": ["The resistance leaves out the perfect crystals' ballistic one. This method missed its lab check. As a share of what measured polycrystals show for each boundary crossed, which is itself uncertain by up to twofold, the median resistance of clean coincidence boundaries was about 90% in Al, 20% in Cu and 20% in Ni. Against less certain measurements it was about 50% in Au and 80% in Mo. Aluminium's coherent twin resisted 9 times as much as in its one measurement, in each of two programs. Earlier studies by this method missed too, as real boundaries in bulk metals resisted more than the calculated ones."], "members": [{"member": "Σ31 (651)[-111] symmetric tilt boundary, at 17.9°"}, {"member": "Σ21 (541)[-111] symmetric tilt boundary, at 21.8°"}, {"member": "Σ13 (431)[-111] symmetric tilt boundary, at 27.8°"}, {"member": "Σ39 (752)[-111] symmetric tilt boundary, at 32.2°"}, {"member": "Σ7 (321)[-111] symmetric tilt boundary, at 38.2°"}, {"member": "Σ19 (532)[-111] symmetric tilt boundary, at 46.8°"}, {"member": "Σ37 (743)[-111] symmetric tilt boundary, at 50.6°"}, {"member": "Σ3 (112)[1-10] symmetric tilt boundary, at 60°"}]}]}